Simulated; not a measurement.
{"fragment": "CH3CH(O)CH2NC", "formula": "C4H6NO", "face": "δ-Ni₂Si(100)", "about": "Part of a network of reactions for the thermal atomic layer deposition of Ni2Si on itself. The slab was cut from the crystal at rev-vdW-DF2's lattice (a = 5.016, b = 3.715, c = 7.040 Å), and is 6.9 Å thick, with its lowest 44% of atoms held and Ni outermost. In rev-vdW-DF2 it had the lowest surface energy, by only 1 to 3%, of 57 endings of 9 low-index faces that aren't polar, each in its smallest cell, at chemical potentials midway between those of the film's equilibria with its two neighbouring solids. In rev-vdW-DF2's tests of this slab with Cl, CO and an adatom, a finer k-mesh than the energies' moved an energy of adsorption by up to 0.007 eV (0.5%), a wider cell (where the site was the same) by 0.009 eV (0.7%), and more held layers by 0.07 eV (5.0%), where the percentages are of those energies' mean size. The film is taken to be this form of the crystal, though it may grow in another, or be amorphous.", "method": "Plane-wave PAW DFT. rev-vdW-DF2 made the structures and vibrations, from starts that learned potentials proposed, and r²SCAN+rVV10, optB88-vdW and RPBE are single points on those structures. optB88-vdW is close kin to rev-vdW-DF2, so their agreement shows little, and RPBE has no dispersion, so it binds large fragments too weakly. A star marks what is adsorbed. Each fragment is alone in its cell on a clean face, where a film that grows is crowded and rough. Energies are electronic, with no zero-point energy unless they say so. The slab is Ni48Si24, with its lowest 32 atoms held, in a cell of 1.05 nm² by 25 Å, with a dipole correction. Its k-mesh is 2×2 shifted for structures and 3×3 for energies, which are extrapolated from a Gaussian smearing of 0.2 eV. Each energy had a search for lower electronic states. rev-vdW-DF2's also tested for a magnet, and the other methods have spin only where it found one. Free molecules and solids were relaxed in rev-vdW-DF2 too, in cells and meshes of their own, and each method has one cutoff for them and the slab. Atoms count as bonded within 1.22 times the sum of their covalent radii plus 0.1 Å, and hollows of different stacking aren't told apart. Wavenumbers are with the slab held still, so by the reduced mass the stretch of a bond to one of its atoms is too low, by up to about half where that atom is much the lighter.", "search": "The learned potential PET-MAD relaxed 112 starts, which were made by docking it at random sites. It then tried 96 changes to the lowest. Another learned potential relaxed 144 more starts. DFT relaxed 5 of the proposed structures.", "known_errors": ["Against 9 binding energies of H, O and small molecules on Ru, Rh and Ir, derived from measurements, the mean absolute error was 0.33 eV (29% of the mean size) in rev-vdW-DF2, 0.49 (43%) in r²SCAN+rVV10, 0.33 (29%) in optB88-vdW and 0.29 (25%) in RPBE. In rev-vdW-DF2, all of them were too strong. RPBE's error is mostly that of NH₃ and two alkanes, which it binds too weakly or not at all. In rev-vdW-DF2, 7 differences between them of over 0.2 eV (0.61 on average) were 25% off, and 100% had the right sign. So rev-vdW-DF2 missed our pass mark (0.2 eV and 25%, with differences under 50% off and 85% right in sign). Trends between faces are barely tested. No measured case had a halogen, a precursor or a large ligand, or was on Mo or a compound.", "A random 75 early fragments were searched again, about three times as hard and from another seed. In rev-vdW-DF2 that found a state over 0.1 eV lower (3% of a mean formation energy) in 6 of them, by at most 0.8 eV. The larger ones among them had had about 50 to 65 starts on PET-MAD, where later ones have 112."], "first_starts_that_became_something_else_on_PET-MAD": {"CH3C(O)CH2NC* + H*": 5, "cyclo[CH(CH3)CH2NCO]*": 4}, "formation_energy_eV": {"reaction": "4 CH4(g) + NH3(g) + H2O(g) → CH3CH(O)CH2NC* + 7.5 H2(g)", "rev-vdW-DF2": 3.81, "r²SCAN+rVV10": 4.18, "optB88-vdW": 3.69, "RPBE": 5.77, "range": "2.08 eV, 48% of their mean size (0.49 eV without RPBE)", "signs": "agree"}, "in_rev-vdW-DF2": {"bonded": "C to 2 Ni; N to 1 Ni; O to 1 Si", "bonds_to_the_slab_Å": {"C1–Ni(s)": [1.79, 2.35], "N2–Ni(s)": [1.97], "O12–Si(s)": [1.72]}, "own_bonds_Å": {"C1–N2": 1.24, "N2–C3": 1.46, "C3–C6": 1.54, "C6–C8": 1.51, "C6–O12": 1.44}, "bader_charge_e": -1.08, "bader_charges_e": {"C1": 0.52, "N2": -1.29, "C3": 0.36, "C6": 0.48, "C8": 0.03, "O12": -1.29}, "work_function_eV": {"clean": 4.95, "with_it": 4.13}, "d_band_centre_of_the_bonded_atoms_when_clean_eV": -1.33, "largest_move_of_a_slab_atom_Å": 0.38, "poses_and_their_eV_above_it_on_the_structures_mesh": [["C to 2 Ni; N to 1 Ni; O to 1 Si", 0.0], ["C to 1 Ni; O to 1 Ni and 1 Si", 0.01], ["C to 1 Ni; O to 1 Ni and 1 Si", 0.14], ["C to 1 Ni; N to 1 Ni; O to 1 Ni and 1 Si", 0.16]], "structure_Å": "C1 0.00 0.00 1.23; N2 -0.98 0.60 1.71; C3 -1.98 0.22 2.71; H4 -1.71 -0.77 3.11; H5 -1.98 0.96 3.52; C6 -3.38 0.16 2.07; H7 -3.68 1.19 1.79; C8 -4.40 -0.46 3.00; H9 -4.13 -1.50 3.23; H10 -5.39 -0.46 2.51; H11 -4.47 0.11 3.93; O12 -3.27 -0.63 0.87; Ni(s) -1.21 1.62 0.04; Ni(s) 1.15 -0.76 0.10; Si(s) -2.86 0.04 -0.65"}, "run_times": ["a search for a fragment's poses with the learned potential PET-MAD (84 atoms): 559 s on 16 vCPUs (AMD EPYC).", "relaxations with a learned potential, and not DFT (84 atoms): 20 s on one shared H100.", "rev-vdW-DF2 relaxation of a slab, 6 runs (72 to 84 atoms): 23 to 304 s each on 16 vCPUs (AMD EPYC, Intel Xeon).", "rev-vdW-DF2 single point on a slab, with a search for lower electronic states, 4 runs (72 to 84 atoms): 17 to 283 s each on 16 vCPUs (AMD EPYC).", "r²SCAN+rVV10 single point on a slab, with a search for lower electronic states, 2 runs (72 to 84 atoms): 100 to 141 s each on 16 vCPUs (AMD EPYC).", "optB88-vdW single point on a slab, with a search for lower electronic states, 2 runs (72 to 84 atoms): 37 to 110 s each on 16 vCPUs (AMD EPYC, Intel Xeon).", "RPBE single point on a slab, with a search for lower electronic states, 2 runs (72 to 84 atoms): 30 to 129 s each on 16 vCPUs (AMD EPYC, Intel Xeon).", "rev-vdW-DF2 force constants of an adsorbate by finite differences in the DFT code, 2 runs (84 atoms): 464 to 1,440 s each on 16 vCPUs (AMD EPYC, Intel Xeon)."]}